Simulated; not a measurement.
{"formula": "In5Cl9", "space_group": "R-3c", "property": "electric field gradients and quadrupole couplings", "method": {"name": "r²SCAN+rVV10", "program": "dft", "known_error": "In our tests on 74 crystals, 83 quadrupole couplings of various elements lay typically 10% from the measured ones, and within 25% four times in five, though small ones can be far off."}, "notes": ["The gradients are for atoms at rest. Vzz is the tensor's principal value of largest size. A coupling is the size of eQVzz/h, for the isotope's tabulated quadrupole moment Q (Stone, IAEA, INDC(NDS)-0833, 2021). A site's number counts its element's sites in the structure's order.", "Spin–orbit coupling is left out, which can move the gradients at and beside In. In our tests it moved some heavy elements' by next to nothing, and Bi's in Bi₂Se₃ by over half.", "The remaining notes are on the crystal's structure and ground state.", "The gap of a halide in r²SCAN+rVV10 is typically 25 to 35% too narrow, by our tests."], "structure": {"cell": {"a": 12.248, "c": 17.315}, "sites": [["In", "12c", 0, 0, 0.1465], ["In", "18e", 0.3216, 0, 0.25], ["Cl", "18e", 0.8414, 0, 0.25], ["Cl", "36f", 0.0101, 0.1835, 0.4144]], "relaxed_in": "r²SCAN+rVV10", "starting_structure": "a measured one from the Crystallography Open Database"}, "values": {"sites": {"In1": {"Vzz_1e21_V_per_m2": 5.97, "asymmetry": 0.0, "isotope": "115In", "quadrupole_coupling_size_MHz": 111, "highest_NQR_line_MHz": 18.6}, "In2": {"Vzz_1e21_V_per_m2": -0.31, "asymmetry": 0.5, "isotope": "115In", "quadrupole_coupling_size_MHz": 5.84, "highest_NQR_line_MHz": 0.954}, "Cl1": {"Vzz_1e21_V_per_m2": -6.83, "asymmetry": 0.21, "Vzz_axis": "at right angles to c", "isotope": "35Cl", "quadrupole_coupling_size_MHz": 13.5, "highest_NQR_line_MHz": 6.79}, "Cl2": {"Vzz_1e21_V_per_m2": 12.9, "asymmetry": 0.05, "Vzz_axis": "towards a neighbouring In", "isotope": "35Cl", "quadrupole_coupling_size_MHz": 25.6, "highest_NQR_line_MHz": 12.8}}}, "ground_state": {"method": "r²SCAN+rVV10", "program": "dft", "energy_above_hull_meV_per_atom": 19, "magnetic_order": "none"}, "notes_on_the_results": {"notes": ["By Löwdin's projections, Cl1's p orbital along the axis of Vzz holds 1.88 electrons, and the two across it 1.76 each on average; Cl2's p orbital along the axis of Vzz holds 1.66 electrons, and the two across it 1.88 each on average. These counts move charge from anions to cations, so they compare only between sites with like neighbours, and to about 0.03 electron. In our tests such counts followed large changes of a gradient, but not always those of about 10%."]}, "run_times": {"this_property": ["r²SCAN+rVV10 single point with electric field gradients (28 atoms, 54 k-points): 13 s on 16 vCPUs (AMD EPYC).", "r²SCAN+rVV10 single point (28 atoms, 54 k-points): 19 s on 16 vCPUs (AMD EPYC).", "Together these used 8.5 vCPU-minutes."]}}